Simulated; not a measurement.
{"film": "amorphous HfAl₂O₅", "guest": "Na", "method": "Plane-wave PAW DFT in our DFT code, at Γ, in fixed periodic cells with one added atom of the guest. Many starts were proposed by a learned potential, and r²SCAN found every structure here, with a cutoff of 330 eV, coarse grids and a held total spin. Energies are single points at those structures, with a free spin and the program's search for lower electronic states, in r²SCAN, r²SCAN+rVV10 and PBEsol at 570 eV, and in HSE06 and DD-PBE0 at 510 eV. (The cutoffs are smooth, and the program's warnings quote their upper ends, 10% higher.) Another method may prefer another site, spin or path than r²SCAN's. DD-PBE0 is PBE0 with 1/ε∞ of exact exchange, here 0.3. A full shell with a wide gap was tested for a magnetic state only in r²SCAN. There is no spin–orbit coupling, and no thermal or zero-point term. A cell's highest filled and lowest empty Kohn–Sham levels are given where they lie at the guest, shifted for its images, which can put them outside the gap.", "cells": "The film is modelled by 6 periodic cells, with no surface, which were chosen from 8 for a low energy and a wide gap. First the learned potential PET-MAD-S 1.6 quenched them from the melt at a median rate of about 70 K/ps, with springs to keep hot anions from pairing. r²SCAN, in an earlier build of our DFT code, then aged each by keeping whichever of over 100 local disturbances lowered it, and r²SCAN+rVV10 relaxed it to zero stress. This record uses 2 of them.", "check_against_measurements": "We found no measured energy of solution or charge level to check these against. Ten ions' bonds in silica, two silicate glasses and As₂Se₃ were a mean of 3.7% from those in X-ray absorption, and mostly too long, which missed our mark of 3%. The measured ions have compensating charges nearby, which these lack, and six are in a glass of another composition.", "known_errors": "Cells scatter by a median 0.14 eV, and in 10 trials another seed's first search moved the stablest energy by a mean of 0.15 eV (each about 6% of a typical one), and at worst by 0.65 eV. In cells four times as large, 9 energies at charge +1 moved by a mean of 0.02 eV (about 1%), 16 at +2 by 0.10 eV (2%), and 10 at higher charges by 0.25 eV (5%), and at worst by 0.53 eV. About a tenth of charged sites have a potential that is centred away from the guest, and can be further off. VASP's r²SCAN, at the same structures, differed from 21 energies of solution by a mean of 0.04 eV (1.5%). A search twice as hard found a site over 0.1 eV lower for 16 of 81 charges, and ended that much higher for 3. Real films have rarer and deeper sites, and other defects, than a few small cells do, and their density may differ.", "film_alone": {"atoms_in_a_cell": {"Al": 28, "Hf": 14, "O": 70}, "density_g_per_cm3": 5.83, "r²SCAN_permittivity_at_Γ_as_a_median_of_three_cells": {"static": 13.56, "optical": 3.38}, "gap_at_Γ_eV": {"r²SCAN": 4.77, "r²SCAN+rVV10": 4.72, "PBEsol": 4.12, "HSE06": 5.89, "DD-PBE0": 7.15}}, "definitions": "An energy of solution is that of moving one atom from its own crystal (bcc Na, relaxed in each semilocal method on a dense mesh), or from the vacuum, to the lowest site found in a cell. Any electrons go to or from the middle of that method's gap. A real contact sets another Fermi level, and each eV higher adds the charge × 1 eV, so a negative energy needn't mean that the metal dissolves. A charge is the whole cell's, and needn't be the guest's oxidation state. Its images are corrected by Kumagai and Oba's scheme. Charges from 0 to +1 were tried. A learned potential relaxed over 100 starts in a cell, in its voids and its bonds, and at each charge r²SCAN relaxed the lowest few and some others. The guest replaces no atom, so a slow reaction with the film could end lower. A charge has values only if r²SCAN leaves no loose electron, hole or spin in the film in at least half of the cells, though the film's own bonds may take up or give a pair of electrons. A level under 0 or over the gap lies in a band. Two of the film's atoms count as bonded up to 0.33 Å over their covalent radii's sum, unless both are Si, Ge, B or P and they share two or more N, O or C neighbours. A bond is listed as broken or made only if their distance also changes by over 0.5 Å, and a metal's contacts with metals, Si or Ge aren't listed.", "stablest_charge_at_mid-gap": {"r²SCAN": "+1", "r²SCAN+rVV10": "+1", "PBEsol": "+1", "HSE06": "+1", "DD-PBE0": "+1"}, "its_mean_energy_of_solution_eV": {"from_its_crystal": {"r²SCAN": -1.67, "r²SCAN+rVV10": -1.83, "PBEsol": -1.45}, "from_the_free_atom": {"r²SCAN": -2.75, "r²SCAN+rVV10": -2.96, "PBEsol": -2.6, "HSE06": -2.75, "DD-PBE0": -2.89}}, "references'_moments_μB": {"the_free_atom": 1.0}, "methods_agree_on": {"the_sign_from_its_crystal": true, "the_sign_from_the_free_atom": true}, "by_charge": {"+1": {"mean_from_its_crystal_eV": {"r²SCAN": -1.67, "r²SCAN+rVV10": -1.83, "PBEsol": -1.45}, "mean_from_the_free_atom_eV": {"r²SCAN": -2.75, "r²SCAN+rVV10": -2.96, "PBEsol": -2.6, "HSE06": -2.75, "DD-PBE0": -2.89}, "r²SCAN_lowest_sites": {"cell 1": {"from_its_crystal_eV": -1.73, "charge_correction_in_that_eV": 0.21, "film's_bonds_changed": {"broken": {"Al–O": 11, "Hf–O": 7}, "made": {"Al–O": 7, "Hf–O": 6}}, "neighbours_Å": "O 2.21, O 2.22, O 2.33, O 2.37, O 2.44, O 2.85", "guest's_Bader_charge_e": 0.87, "cell's_moment_μB": 0, "atoms_within_3.6_Å_of_the_guest_xyz": "O -1.30 0.46 1.73; O 1.58 0.59 -1.45; O -2.15 -0.44 -0.77; O 2.03 0.13 1.22; O 0.05 -2.43 -0.22; Al -1.77 -2.16 -0.53; O -1.68 2.29 0.24; Al -2.72 0.77 0.57; Al 2.95 -0.17 -0.37; Al 1.50 2.35 -1.46; Al -1.12 2.33 1.97; Al -1.07 -0.61 3.09; Al 2.18 1.91 1.66; Al 0.34 -3.02 1.44; O 0.64 2.68 2.00; Al 1.63 -0.39 -2.99; O 0.00 -2.01 2.84; O -2.12 -2.43 1.34; O -0.03 3.14 -1.69"}, "cell 2": {"from_its_crystal_eV": -1.62, "charge_correction_in_that_eV": 0.09, "film's_bonds_changed": {"broken": {"Al–O": 6}, "made": {"Al–O": 5, "Hf–O": 1}}, "neighbours_Å": "O 2.28, O 2.30, O 2.44, O 2.45, O 2.56, O 2.63", "guest's_Bader_charge_e": 0.88, "cell's_moment_μB": 0, "atoms_within_3.6_Å_of_the_guest_xyz": "O -1.13 0.37 -1.95; O 1.97 0.29 1.15; O -1.69 1.69 0.49; O 1.23 -1.99 -0.73; O -1.39 -0.76 2.01; O 1.78 -0.01 -1.94; Al -2.35 1.29 -1.16; Al -1.99 0.84 2.00; Al 0.77 -1.49 -2.43; O -1.33 -2.69 0.18; Hf 3.02 -0.64 -0.40; Hf 0.70 -3.26 0.82; O 0.73 3.44 -0.46; O 0.55 -2.26 2.68"}}}}, "charges_with_no_value": {"0": "In r²SCAN an electron lies in the film, away from the guest, in most or all of the cells."}, "doubts": ["Some of these results are doubtful; see the notes after them."], "notes_on_the_results": {"doubts": ["At charge +1 in cell 1, the film ends 1.88 eV lower in r²SCAN once the guest is taken out again, and that gain isn't counted.", "At charge +1 in cell 2, the film ends 0.07 eV lower in r²SCAN once the guest is taken out again, and that gain isn't counted."]}, "run_times": ["the guest's starting places, by geometry alone, 2 runs: 5 s each on 4 vCPUs (AMD EPYC 9755).", "relaxations with a learned potential, and not DFT, 8 runs (113 atoms): 4 to 20 s each on one shared H100.", "relaxations at each charge, in r²SCAN at the searches' cutoff, in our DFT code, 2 runs (113 atoms): 37 to 38 s each on one H100.", "single points in r²SCAN, then r²SCAN+rVV10, then PBEsol, with the search for lower states, in our DFT code, 4 runs (112 to 113 atoms): 82 to 127 s each on 8 vCPUs (AMD EPYC, AMD EPYC 9755).", "single points in HSE06, then DD-PBE0, with the search for lower states, in our DFT code, 2 runs (112 atoms): 20 to 22 s each on one H200.", "relaxations at each charge, in r²SCAN at the searches' cutoff, in our DFT code, 2 runs: 1 to 2 s each on 4 vCPUs (AMD EPYC 9755).", "relaxations of the film with the guest taken out, in r²SCAN at the searches' cutoff, in our DFT code, 2 runs (112 atoms): 44 to 102 s each on 4 vCPUs (AMD EPYC 9755).", "single points in r²SCAN, with the search for lower states, in our DFT code, 2 runs (112 atoms): 95 to 107 s each on 8 vCPUs (AMD EPYC 9755).", "single points in HSE06, then DD-PBE0, with the search for lower states, in our DFT code, 2 runs (113 atoms): 16 to 19 s each on one H100.", "the free atom in r²SCAN, in our DFT code (1 atoms): 24 s on 8 vCPUs (AMD EPYC).", "the free atom in r²SCAN+rVV10, in our DFT code (1 atoms): 30 s on 8 vCPUs (AMD EPYC).", "the free atom in PBEsol, in our DFT code (1 atoms): 10 s on 8 vCPUs (AMD EPYC).", "the free atom in HSE06, in our DFT code (1 atoms): 23 s on 8 vCPUs (AMD EPYC).", "the free atom in DD-PBE0, in our DFT code (1 atoms): 21 s on 8 vCPUs (AMD EPYC).", "the guest's own crystal, relaxed in r²SCAN, in our DFT code (1 atoms): 10 s on 8 vCPUs (AMD EPYC).", "the guest's own crystal, relaxed in r²SCAN+rVV10, in our DFT code (1 atoms): 10 s on 8 vCPUs (AMD EPYC).", "the guest's own crystal, relaxed in PBEsol, in our DFT code (1 atoms): 8 s on 8 vCPUs (AMD EPYC)."]}